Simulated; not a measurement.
{"formula": "BaSc2S3", "space_group": "P-3m1", "property": "orbital make-up of the electronic states", "method": {"name": "r²SCAN, with Löwdin's projections of the states", "program": "our DFT code", "known_error": "In our tests on 61 crystals, our DFT code and VASP agreed within 0.05 eV on a centre and 1 point on a share nine times in ten, but another choice of orbitals often changes a share by 10 to 60% of itself, and typically moves a centre by 0.1 eV, or by 0.3 for an early metal's d and 0.7 for a metal's p."}, "notes": ["Our DFT code projects the states on free atoms' orbitals, made orthogonal by Löwdin's method, and our own script averages over energy, so counts and shares are approximate.", "A shell's centre is the mean energy of the middle 80% of its filled states, over all its element's atoms, and its marks are the means around their 10% and 90% points. Its count includes its share of the bonds, so a formally empty shell has one too.", "Energies are from the Fermi level, and states are counted down to −17 eV. A shell may have gaps between its marks, so its centre is a mean and needn't be a level. Weight in a distant band can pull a mark far out, and the centre too.", "Densities of states are of both spins, and are converged to about 5%, except beside narrow peaks and in dips. Those at the Fermi level are averaged over about 0.1 eV, so beside a steep edge they take in its tail.", "The rest of the states lies in shells that aren't named, such as most elements' outer s, or in no orbital, as between the atoms. Most metals' empty p shells aren't projected on, so their neighbours' counts and shares take in part of that weight.", "The empty d shell of Ba is projected on for the shares, and not for the counts.", "The d shells of Ba and Sc are wide enough to take in part of the neighbours' states, so their weight in the filled states and at the Fermi level can be too high.", "These states are calculated without spin–orbit coupling, which would split Ba 5p."], "structure": {"cell": {"a": 3.848, "c": 10.057}, "sites": [["Ba", "1a", 0, 0, 0], ["Sc", "2d", "1/3", "2/3", 0.3539], ["S", "1b", 0, 0, 0.5], ["S", "2d", "1/3", "2/3", 0.7848]], "relaxed_in": "r²SCAN", "starting_structure": "a calculated one from the Open Quantum Materials Database"}, "values": {"filled_shells": {"Ba 5p": {"electrons_per_atom": 6.0, "centre_eV": -14.38, "lower_mark_eV": -15.6, "upper_mark_eV": -13.1}, "Sc 3d": {"electrons_per_atom": 1.9, "centre_eV": null, "lower_mark_eV": null, "upper_mark_eV": -0.2}, "S 3p": {"electrons_per_atom": 5.0, "centre_eV": -4.87, "lower_mark_eV": -6.4, "upper_mark_eV": -3.8}}, "states_at_the_fermi_level_per_eV_per_atom": 0.45, "mean_states_per_eV_per_atom_in_ranges_from_the_fermi_level": {"−1.5 to 0 eV": 0.22, "−0.3 to 0 eV": 0.43, "0 to 0.3 eV": 0.52, "0 to 1.5 eV": 0.88}, "shares_at_the_fermi_level_percent": {"Sc 3d": 64, "Ba 5d": 23, "S 3p": 6, "the rest": 7}, "states_at_the_fermi_level_per_eV_per_atom_of_its_element": {"Ba 5d": 0.62, "Sc 3d": 0.85, "S 3p": 0.054}}, "ground_state": {"method": "r²SCAN", "program": "our DFT code", "energy_above_hull_meV_per_atom": 89, "magnetic_order": "none"}, "notes_on_the_results": {"notes": ["Part of Sc 3d lies far down, among the s bands, which pull its lower mark down to −9.8 eV, and can pull its centre too, which comes out at −3.56 eV, so neither is given as a value.", "Within 1.5 eV of the Fermi level the density of states, per eV and atom and averaged over about 0.1 eV, is highest (2.05) at the upper end of that range. Unaveraged, it is under 0.002, as in a gap or a very light band, from about −3.07 to −1.47 eV."]}, "run_times": {"this_property": ["Our DFT code, r²SCAN single point with density of states, 2 runs (6 atoms, 484 k-points, 2,800-point k-mesh for the density of states): 7 to 9 s each on 16 vCPUs (AMD EPYC).", "Of these, the runs added for the analysis of the shells (methods run: r²SCAN) used 1.9 vCPU-minutes.", "Of these, the runs added for the analysis of the Fermi level (methods run: r²SCAN) used 2.4 vCPU-minutes.", "A calculation may also rest on runs that weren't added for it."]}}